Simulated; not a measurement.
{"formula": "LaMn3Cr4O12", "space_group": "Im-3", "property": "altermagnetism and spin splitting", "method": {"name": "r²SCAN+U (U = 1.7 eV on Mn and 1 eV on Cr)", "program": "dft", "known_error": "Its classing of a given order agreed with a second analysis for all 137 antiferromagnets in our tests, so it is as sure as the calculated order and structure."}, "notes": ["These values belong to the calculated collinear order, which may well not be the real one, and another order would have others.", "The remaining notes are on the crystal's structure and ground state.", "In our tests on oxides, the gap in r²SCAN with a U missed measured ones by 0.5 eV on average, and was about as often too wide as too narrow.", "r²SCAN+U can choose the wrong magnetic order, or give one to a crystal that really has none."], "structure": {"cell": {"a": 7.409}, "sites": [["La", "2a", 0, 0, 0], ["Mn", "6b", 0, 0.5, 0.5], ["Cr", "8c", 0.25, 0.25, 0.25], ["O", "24g", 0, 0.1772, 0.3098]], "relaxed_in": "r²SCAN+U (U = 1.7 eV on Mn and 1 eV on Cr)", "starting_structure": "a calculated one from the Materials Project"}, "values": {"is_altermagnet": false, "largest_spin_moment_within_a_sphere_μB": 3.39}, "ground_state": {"method": "r²SCAN+U", "program": "dft", "energy_above_hull_meV_per_atom": 0, "magnetic_order": "antiferromagnetic"}, "notes_on_the_results": {"notes": ["In the calculated order, spins are opposed in half of the Cr–Mn pairs at 3.21 Å and in all of the Cr–Cr pairs at 3.70 Å. The real crystal's pattern can be another.", "It isn't an altermagnet, since a translation takes one spin's atoms to the other's, which makes the two spins' bands the same at every k-point. None of the orders that were searched is one."]}}